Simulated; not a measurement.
{"formula": "ScCu2", "space_group": "I4/mmm", "property": "relaxed structure and ground state", "method": {"name": "LDA", "program": "dft", "in_general": "The crystal is relaxed with density functional theory in a plane-wave PAW code, using LDA, the local density approximation, with spin. DFT starts from a learned potential's guess (PET-MAD or PET-OMat) where that lies near the starting structure, and from the starting structure too where the guess goes far. A few collinear magnetic orders are tried wherever a moment survives, and the relaxation keeps the starting symmetry unless such an order lowers it. All this is at 0 K, for perfectly ordered crystals, without zero-point energy, spin–orbit coupling, a Hubbard U or long-range dispersion forces.", "caveats": ["Its PAW files were made for PBE, and in tests two programs' LDA formation energies typically differed by 0.01 eV per atom, and by 0.02 in oxides."]}, "structure": {"cell": {"a": 3.212, "c": 8.117}, "sites": [["Sc", "2a", 0, 0, 0], ["Cu", "4e", 0, 0, 0.3258]], "relaxed_in": "LDA", "starting_structure": "a calculated one from the Materials Project", "before_relaxation": {"space_group": "I4/mmm", "cell": {"a": 3.276, "c": 8.326}, "sites": [["Sc", "2a", 0, 0, 0], ["Cu", "4e", 0, 0, 0.3262]]}}, "values": {"volume_Å3_per_atom": 13.96, "density_g_per_cm3": 6.82, "formation_energy_eV_per_atom": -0.266, "band_gap_eV": 0.0, "magnetic_order": "none"}, "notes_on_the_results": {"notes": ["Relaxed ScCu₂: space group I4/mmm, 3 atoms in the primitive cell, 13.96 Å³ per atom, 6.82 g/cm³", "Neighbours: Sc has 10 Cu (2 at 2.64 and 8 at 2.68 Å) and 4 Sc at 3.21 Å. Cu has 5 Cu (4 at 2.58 and 1 at 2.83 Å) and 5 Sc (1 at 2.64 and 4 at 2.68 Å).", "Formation energy: −0.266 eV per atom, from hcp Sc (space group P6_3/mmc) and fcc Cu (space group Fm-3m).", "Magnetism: no moments. No lower state came from starting with parallel spins.", "Band gap (LDA): none, so it is a metal. The density of states at the Fermi level, averaged over about 0.1 eV, is 0.39 per eV per atom."]}, "run_times": {"this_calculation": ["LDA single point, 4 runs (3 atoms): from 3 s (200 k-points, spin-polarised) to 8 s (864 k-points, spin-polarised, light settings) on 4 vCPUs, summing to 20 s.", "LDA relaxation, 2 runs (3 atoms): 5 s (864 k-points, 7 steps) and 25 s (5,400 k-points, 5 steps) on 4 vCPUs.", "LDA single point with band energies (3 atoms, 1,125 k-points, bands at 399 k-points): 5 s on 4 vCPUs (AMD EPYC).", "Together these used 3.7 vCPU-minutes."]}}